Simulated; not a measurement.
{"formula": "LiAcSbH", "space_group": "P3m1", "property": "Bader charges", "method": {"name": "r²SCAN, with Bader's analysis of the density", "program": "our DFT code", "known_error": "In our tests on over 100 crystals, our DFT code's and VASP's mean charges of an element differed by 0.01 e in the median, and by about 0.3 e at most, in perchlorates, where our DFT code's match a calculation with all the electrons."}, "notes": ["A Bader charge is not an oxidation state: in a salt it's usually smaller, and in an alloy it also counts how the atoms share the space.", "Our own script averages the atoms' charges, and gives any maximum of the density on a bond between two like atoms of a non-metal or metalloid to those atoms.", "The values leave out spin–orbit coupling.", "The remaining notes are on the crystal's structure and ground state.", "The gap in r²SCAN is typically 20 to 30% too narrow, by our tests."], "values": {"mean_charges_e": {"Li": 0.85, "Ac": 1.81, "Sb": -1.91, "H": -0.75}, "mean_basin_volumes_Å3": {"Li": 3.5, "Ac": 26.4, "Sb": 44.2, "H": 11.0}}, "structure": {"cell": {"a": 4.598, "c": 4.644}, "sites": [["Li", "1a", 0, 0, 0], ["Ac", "1b", "1/3", "2/3", 0.4608], ["Sb", "1c", "2/3", "1/3", 0.951], ["H", "1a", 0, 0, 0.4292]], "relaxed_in": "r²SCAN", "starting_structure": "a calculated one from the Alexandria database"}, "ground_state": {"method": "r²SCAN", "program": "our DFT code", "energy_above_hull_meV_per_atom": 0, "magnetic_order": "none"}, "run_times": {"this_property": ["Our DFT code, r²SCAN single point with Bader charges (4 atoms, 486 k-points): 12 s on 4 vCPUs (Intel Xeon)."]}}